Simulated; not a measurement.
{"formula": "MgMn5O7F", "space_group": "R3m", "property": "infrared spectrum", "method": {"name": "r²SCAN+U (U = 1.7 eV on Mn), from the harmonic vibrations at Γ and the Born charges, with those charges from Berry phases, and with the electronic permittivity in HSE06", "program": "dft", "known_error": "In our tests of r²SCAN on 200 measured infrared and Raman lines of 41 crystals, half of the frequencies were within 1.6% and nine in ten within 7%, soft ones worst, but no intensity was compared with a measurement; none of those tests was on a magnet."}, "notes": ["In our tests HSE06's electronic permittivity was 5% below the measured one in MnO, and 7 to 25% below PBEsol+U's in four oxides.", "By symmetry, the optical modes are 10A1 + 13E, seen in both Raman and infrared spectra; and 3A2, seen in neither.", "Only a few kinds of bond are examined in naming a mode's motion, so it may also stretch others.", "The lines are at their harmonic, transverse frequencies. Stability away from Γ wasn't calculated. Intensities are areas, averaged over directions and for a mole of the formula as it's written. A relative one has the largest as 100, and is null where symmetry forbids the line. Brackets give the direction of the field that is absorbed. Only the main shares of the kinetic energy are given.", "The remaining notes are on the crystal's structure and ground state.", "In our tests on oxides of divalent Mn or Ni, the gap in r²SCAN with a U was mostly too narrow, by up to 1.8 eV.", "r²SCAN+U can choose the wrong magnetic order, or give one to a crystal that really has none."], "values": {"infrared_active_lines": 23, "strongest_line_cm-1": 501, "its_intensity_km_per_mol": 2366, "total_intensity_km_per_mol": 8455, "highest_polar_longitudinal_frequency_cm-1": 663, "lines": [{"frequency_cm-1": 124, "symmetry": "E (⊥ c)", "relative_intensity": 1, "raman_active": true, "kinetic_energy": "Mn 91%"}, {"frequency_cm-1": 152, "symmetry": "E (⊥ c)", "relative_intensity": 13, "raman_active": true, "kinetic_energy": "F 74%, Mn 21%"}, {"frequency_cm-1": 170, "symmetry": "A1 (∥ c)", "relative_intensity": 0, "raman_active": true, "kinetic_energy": "Mn 78%"}, {"frequency_cm-1": 182, "symmetry": "E (⊥ c)", "relative_intensity": 0, "raman_active": true, "kinetic_energy": "Mn 85%"}, {"frequency_cm-1": 192, "symmetry": "A2", "relative_intensity": null, "raman_active": false, "kinetic_energy": "Mn 80%, O 20%"}, {"frequency_cm-1": 213, "symmetry": "A1 (∥ c)", "relative_intensity": 0, "raman_active": true, "kinetic_energy": "F 36%, Mg 36%, Mn 21%"}, {"frequency_cm-1": 220, "symmetry": "E (⊥ c)", "relative_intensity": 0, "raman_active": true, "kinetic_energy": "Mn 83%"}, {"frequency_cm-1": 231, "symmetry": "E (⊥ c)", "relative_intensity": 6, "raman_active": true, "kinetic_energy": "Mg 39%, O 30%, Mn 25%"}, {"frequency_cm-1": 294, "symmetry": "A1 (∥ c)", "relative_intensity": 14, "raman_active": true, "kinetic_energy": "Mn 86%"}, {"frequency_cm-1": 309, "symmetry": "E (⊥ c)", "relative_intensity": 12, "raman_active": true, "kinetic_energy": "O 90%", "motion": "stretches Mn–O"}, {"frequency_cm-1": 323, "symmetry": "E (⊥ c)", "relative_intensity": 20, "raman_active": true, "kinetic_energy": "O 75%, Mn 23%", "motion": "stretches Mn–O"}, {"frequency_cm-1": 359, "symmetry": "A2", "relative_intensity": null, "raman_active": false, "kinetic_energy": "O 99%", "motion": "stretches Mn–O"}, {"frequency_cm-1": 367, "symmetry": "A1 (∥ c)", "relative_intensity": 25, "raman_active": true, "kinetic_energy": "Mn 71%, O 24%"}, {"frequency_cm-1": 379, "symmetry": "E (⊥ c)", "relative_intensity": 0, "raman_active": true, "kinetic_energy": "O 39%, Mn 34%, Mg 27%"}, {"frequency_cm-1": 419, "symmetry": "E (⊥ c)", "relative_intensity": 61, "raman_active": true, "kinetic_energy": "O 78%, Mn 21%", "motion": "stretches Mn–O"}, {"frequency_cm-1": 431, "symmetry": "A1 (∥ c)", "relative_intensity": 16, "raman_active": true, "kinetic_energy": "F 46%, Mg 42%", "motion": "stretches Mg–F"}, {"frequency_cm-1": 461, "symmetry": "A1 (∥ c)", "relative_intensity": 3, "raman_active": true, "kinetic_energy": "O 59%, Mn 35%", "motion": "stretches Mn–O"}, {"frequency_cm-1": 463, "symmetry": "E (⊥ c)", "relative_intensity": 2, "raman_active": true, "kinetic_energy": "O 76%, Mg 16%", "motion": "stretches Mn–O"}, {"frequency_cm-1": 474, "symmetry": "A2", "relative_intensity": null, "raman_active": false, "kinetic_energy": "O 80%, Mn 20%", "motion": "stretches Mn–O"}, {"frequency_cm-1": 480, "symmetry": "A1 (∥ c)", "relative_intensity": 20, "raman_active": true, "kinetic_energy": "O 79%, Mn 18%", "motion": "stretches Mn–O"}, {"frequency_cm-1": 501, "symmetry": "E (⊥ c)", "relative_intensity": 100, "raman_active": true, "kinetic_energy": "O 83%", "motion": "stretches Mn–O"}, {"frequency_cm-1": 538, "symmetry": "A1 (∥ c)", "relative_intensity": 16, "raman_active": true, "kinetic_energy": "O 92%", "motion": "stretches Mn–O"}, {"frequency_cm-1": 545, "symmetry": "E (⊥ c)", "relative_intensity": 22, "raman_active": true, "kinetic_energy": "O 94%", "motion": "stretches Mn–O"}, {"frequency_cm-1": 558, "symmetry": "E (⊥ c)", "relative_intensity": 16, "raman_active": true, "kinetic_energy": "O 78%, Mn 18%", "motion": "stretches Mn–O"}, {"frequency_cm-1": 590, "symmetry": "A1 (∥ c)", "relative_intensity": 7, "raman_active": true, "kinetic_energy": "O 90%"}, {"frequency_cm-1": 604, "symmetry": "A1 (∥ c)", "relative_intensity": 3, "raman_active": true, "kinetic_energy": "O 97%", "motion": "stretches Mn–O"}]}, "structure": {"cell": {"a": 6.074, "c": 15.031}, "sites": [["Mg", "3a", 0, 0, 0], ["Mn", "3a", 0, 0, 0.2169], ["Mn", "3a", 0, 0, 0.5994], ["Mn", "9b", 0.1616, 0.8384, 0.4307], ["O", "3a", 0, 0, 0.3475], ["O", "9b", 0.1501, 0.8499, 0.7017], ["O", "9b", 0.1832, 0.8168, 0.1679], ["F", "3a", 0, 0, 0.8714]], "relaxed_in": "r²SCAN+U (U = 1.7 eV on Mn)", "starting_structure": "a calculated one from the Materials Project"}, "ground_state": {"method": "r²SCAN+U", "program": "dft", "energy_above_hull_meV_per_atom": 53, "magnetic_order": "antiferromagnetic"}, "notes_on_the_results": {"notes": ["The Born charges, as means over directions and each element's atoms, are 2.27 for Mg, 2.64 for Mn, −2.01 for O and −1.42 for F. A line's dipole needn't follow from the mean Born charges, since their principal values run from 1.68 to 3.79 for Mn and from −2.81 to −1.40 for O."]}, "run_times": {"this_property": ["r²SCAN+U finite-difference Γ-point phonons with their ground state (28 atoms, 75 k-points, spin-polarised): 9.4 min on 16 vCPUs (Intel Xeon 6975P-C).", "r²SCAN+U single point with Berry-phase polarisation, 17 runs (28 atoms, 6×6×6 k-mesh, spin-polarised): 1.8 to 6.8 min each on 4 vCPUs, summing to 68 min.", "r²SCAN+U single point with Berry-phase polarisation, 6 runs (28 atoms, 6×6×6 k-mesh, spin-polarised): 98 s to 2.4 min each on 16 vCPUs, summing to 12 min.", "HSE06 single point (28 atoms, 36 k-points, spin-polarised): 5.5 min on 16 vCPUs (Intel Xeon).", "HSE06 DFPT permittivity and Born charges with their ground state (28 atoms, 36 k-points, further k-points of its own for the field's response, spin-polarised): 3.6 min on 32 vCPUs (AMD EPYC).", "Together these used 14 vCPU-hours."]}}